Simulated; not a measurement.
{"fragment": "Al(CH2CHCH2)(CH3)", "formula": "AlC4H8", "face": "Ni₂Al₃(10-11)", "about": "Part of a network of reactions for the thermal atomic layer deposition of Ni2Al3 on itself. The slab was cut from the crystal at rev-vdW-DF2's lattice (a = 4.023, c = 4.895 Å), and is 8.5 Å thick, with its lowest 56% of atoms held and Al outermost. In rev-vdW-DF2 it had the lowest surface energy of 27 endings of 9 low-index faces that aren't polar, each in its smallest cell, at chemical potentials midway between those of the film's equilibria with its two neighbouring solids. In rev-vdW-DF2's tests of this slab with Cl, CO and an adatom, a finer k-mesh than the energies' moved an energy of adsorption by up to 0.01 eV (0.9%), a wider cell (where the site was the same) by 0.01 eV (0.9%), and more held layers by 0.04 eV (2.9%), where the percentages are of those energies' mean size.", "method": "Plane-wave PAW DFT. rev-vdW-DF2 made the structures and vibrations, from starts that learned potentials proposed, and r²SCAN+rVV10, optB88-vdW and RPBE are single points on those structures. optB88-vdW is close kin to rev-vdW-DF2, so their agreement shows little, and RPBE has no dispersion, so it binds large fragments too weakly. A star marks what is adsorbed. Each fragment is alone in its cell on a clean face, where a film that grows is crowded and rough. Energies are electronic, with no zero-point energy unless they say so. The slab is Al60Ni30, with its lowest 50 atoms held, in a cell of 1.21 nm² by 25 Å, with a dipole correction. Its k-mesh is 2×2 shifted for structures and 3×3 for energies, which are extrapolated from a Gaussian smearing of 0.2 eV. Each energy had a search for lower electronic states. rev-vdW-DF2's also tested for a magnet, and the other methods have spin only where it found one. Free molecules and solids were relaxed in rev-vdW-DF2 too, in cells and meshes of their own, and each method has one cutoff for them and the slab. Atoms count as bonded within 1.22 times the sum of their covalent radii plus 0.1 Å, and hollows of different stacking aren't told apart. Wavenumbers are with the slab held still, so by the reduced mass the stretch of a bond to one of its atoms is too low, by up to about half where that atom is much the lighter.", "search": "The learned potential PET-MAD relaxed 112 starts, which were made by docking it at random sites. It then tried 96 changes to the lowest. Another learned potential relaxed 144 more starts. DFT relaxed 3 of the proposed structures.", "known_errors": ["Against 9 binding energies of H, O and small molecules on Ru, Rh and Ir, derived from measurements, the mean absolute error was 0.33 eV (29% of the mean size) in rev-vdW-DF2, 0.49 (43%) in r²SCAN+rVV10, 0.33 (29%) in optB88-vdW and 0.29 (25%) in RPBE. In rev-vdW-DF2, all of them were too strong. RPBE's error is mostly that of NH₃ and two alkanes, which it binds too weakly or not at all. In rev-vdW-DF2, 7 differences between them of over 0.2 eV (0.61 on average) were 25% off, and 100% had the right sign. So rev-vdW-DF2 missed our pass mark (0.2 eV and 25%, with differences under 50% off and 85% right in sign). Trends between faces are barely tested. No measured case had a halogen, a precursor or a large ligand, or was on Mo or a compound.", "In all 26 whole reactions that were checked against tabulated enthalpies (of metal halides, carbonyls and RuO₄), all four methods put the way from the gaseous precursor to the film too far uphill, by a mean 1.6 to 1.9 eV a molecule (47% to 57% of the mean size). Their spread doesn't show this error, and how it's shared among the steps is unknown.", "A random 75 early fragments were searched again, about three times as hard and from another seed. In rev-vdW-DF2 that found a state over 0.1 eV lower (3% of a mean formation energy) in 6 of them, by at most 0.8 eV. The larger ones among them had had about 50 to 65 starts on PET-MAD, where later ones have 112."], "first_starts_that_became_something_else_on_PET-MAD": {"Al(CH3)* + CH2CHCH2*": 3}, "formation_energy_eV": {"reaction": "Al(solid) + 4 CH4(g) → Al(CH2CHCH2)(CH3)* + 4 H2(g)", "rev-vdW-DF2": 2.22, "r²SCAN+rVV10": 2.5, "optB88-vdW": 2.02, "RPBE": 3.4, "range": "1.38 eV, 54% of their mean size (0.48 eV without RPBE)", "signs": "agree"}, "in_rev-vdW-DF2": {"bonded": "Al to 4 Al; C to 1 Al (×3)", "bonds_to_the_slab_Å": {"Al1–Al(s)": [2.57, 2.71, 2.72, 2.79], "C2–Al(s)": [2.05], "C5–Al(s)": [2.05], "C7–Al(s)": [2.19]}, "own_bonds_Å": {"C2–C5": 1.54, "Al1–C7": 2.3, "C5–C7": 1.54, "Al1–C10": 1.98}, "bader_charge_e": -1.75, "bader_charges_e": {"Al1": 1.05, "C2": -0.62, "C5": -0.55, "C7": -0.85, "C10": -0.7}, "work_function_eV": {"clean": 3.87, "with_it": 3.94}, "largest_move_of_a_slab_atom_Å": 0.32, "poses_and_their_eV_above_it_on_the_structures_mesh": [["Al to 4 Al; C to 1 Al (×3)", 0.0], ["Al to 4 Al; C to 1 Al (×3)", 0.03], ["Al to 4 Al; C to 2 Al; C to 1 Al (×2)", 0.54]], "structure_Å": "Al1 0.00 0.00 1.89; C2 -3.79 -0.30 2.14; H3 -3.22 0.43 2.74; H4 -4.77 -0.42 2.64; C5 -3.09 -1.67 2.02; H6 -3.50 -2.37 2.78; C7 -1.56 -1.66 2.20; H8 -1.18 -2.69 2.37; H9 -1.31 -1.14 3.16; C10 0.50 0.66 3.68; H11 0.87 -0.16 4.32; H12 -0.36 1.13 4.19; H13 1.30 1.41 3.61; Al(s) 1.82 -0.98 0.12; Al(s) -1.54 1.10 -0.06; Al(s) 1.11 1.67 -0.05; Al(s) -0.88 -1.65 0.13; Al(s) -4.19 0.40 0.25; Al(s) -3.61 -2.41 0.18"}, "run_times": ["a search for a fragment's poses with the learned potential PET-MAD (103 atoms): 1,547 s on 16 vCPUs (Intel Xeon).", "relaxations with a learned potential, and not DFT (103 atoms): 27 s on one shared H100.", "rev-vdW-DF2 relaxation of a slab, 4 runs (90 to 103 atoms): 31 to 436 s each on 16 vCPUs (AMD EPYC, Intel Xeon).", "rev-vdW-DF2 single point on a slab, with a search for lower electronic states, 3 runs (90 to 103 atoms): 43 to 650 s each on 16 vCPUs (Intel Xeon).", "r²SCAN+rVV10 single point on a slab, with a search for lower electronic states, 2 runs (90 to 103 atoms): 135 to 365 s each on 16 vCPUs (AMD EPYC, Intel Xeon).", "optB88-vdW single point on a slab, with a search for lower electronic states, 2 runs (90 to 103 atoms): 32 to 42 s each on 16 vCPUs (AMD EPYC).", "RPBE single point on a slab, with a search for lower electronic states, 2 runs (90 to 103 atoms): 42 to 150 s each on 16 vCPUs (AMD EPYC).", "rev-vdW-DF2 force constants of an adsorbate by finite differences in the DFT code, 3 runs (103 atoms): 341 to 450 s each on 16 vCPUs (AMD EPYC)."]}